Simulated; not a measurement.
{"formula": "Si2ON2", "space_group": "Cmc2_1", "property": "the elastic constants, and the bulk, shear and Young's moduli", "method": {"name": "small strains, starting from the crystal as relaxed in revTPSS", "program": "VASP 6.6.1", "run_in": "revTPSS", "as_run": ["VASP strained the relaxed crystal, in revTPSS."], "in_general": "The cell is strained slightly along each independent direction, its atoms are relaxed, and the elastic constants are read from the stresses, in the ground state's own method and magnetic order. The moduli are Hill's means for a dense polycrystal at 0 K. They say how a perfect crystal gives at first, and nothing of when it yields or breaks. Our DFT code, VASP or ABINIT gives the forces and stresses, and our own scripts fit the constants to them. Outside our DFT code they also relax the atoms, and they correct VASP's stress for its cutoff."}, "notes": ["VASP strained the relaxed crystal, in revTPSS."], "structure": {"cell": {"a": 8.939, "b": 5.53, "c": 4.87}, "sites": [["Si", "8b", 0.1766, 0.1506, 0], ["O", "4a", 0, 0.2115, 0.0537], ["N", "8b", 0.218, 0.1245, 0.6545]], "relaxed_in": "revTPSS", "starting_structure": "a measured one from the Crystallography Open Database"}, "values": {"bulk_modulus_in_GPa": 127, "shear_modulus_in_GPa": 94, "Young's_modulus_in_GPa": 226}, "notes_on_the_results": {"notes": ["Elastic constants in GPa (atoms relaxed under strains of about 1%, x along a and y in the plane of a and b): C₁₁ = 303, C₁₂ = 75.0, C₁₃ = 46.0, C₂₂ = 233, C₂₃ = 32.0, C₃₃ = 306, C₄₄ = 134, C₅₅ = 57.9, C₆₆ = 74.7.", "A polycrystal, by Hill's mean: bulk modulus 127 GPa, shear modulus 94.1 GPa, Young's modulus 226 GPa, Poisson's ratio 0.20."]}, "run_times": {"this_calculation": ["The learned potential PET-OMat, finite-difference Hessian to precondition DFT's relaxation, 7 runs (10 atoms): 8 to 10 s each on 4 vCPUs (AMD EPYC), summing to 62 s.", "VASP, revTPSS relaxation in a fixed cell for the elastic constants, 6 runs (10 atoms, 160 k-points, 3 steps): 82 s to 1.9 min each on 16 vCPUs, summing to 10 min.", "VASP, revTPSS relaxation in a fixed cell for the elastic constants (10 atoms, 160 k-points, 2 steps): 2.0 min on 4 vCPUs (AMD EPYC).", "Together these used 2.9 vCPU-hours."]}}